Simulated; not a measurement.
{"formula": "AlVTe2O8", "space_group": "P2_1/c", "property": "each d shell's own U and V, and the gap and moments with them", "method": {"name": "linear response for U and V, starting from the crystal as relaxed in r²SCAN+rVV10", "program": "dft", "settings": {"element": "V"}, "run_in": "PBEsol+U+V", "as_run": ["The DFT code calculated U and V by linear response in PBEsol, without spin and with no atom moved, and repeated that until they were self-consistent."], "by_quantity": ["band gap: PBEsol with its own U and V"], "in_general": "U, the repulsion within a d shell, and V, that with the ligands' p shells, come from their occupations' response to shifted levels, self-consistently in PBEsol, on the ground state's structure and magnetic order. A U belongs to its functional and orbitals, here the 2+ ions'. Gaps missed measured ones by 0.7 eV on average. A 3d oxide's valence top can be falsely O p, as in LiCoO₂. The DFT code calculates the states, their responses and each U and V. Our own scripts take means, gaps and orbitals' shares from its outputs, and the middle of any V that it gives only as a range.", "caveats": ["U and V are calculated, but the orbitals on which they act were chosen here partly for giving gaps nearer to some measured ones, perhaps including this crystal's."]}, "notes": ["The DFT code calculated U and V by linear response in PBEsol, without spin and with no atom moved, and repeated that until they were self-consistent."], "values": {"mean_U_by_linear_response_in_eV": 6.65, "mean_V_to_the_ligands_by_linear_response_in_eV": 1.59, "band_gap_by_PBEsol+U+V_in_eV": 3.42, "largest_moment_of_an_atom_by_PBEsol+U+V_in_μB": 0, "d_share_of_the_valence-band_top_by_PBEsol+U+V_in_%": 1}, "structure": {"cell": {"a": 7.846, "b": 4.8, "c": 17.574, "beta": 113.23}, "sites": [["Al", "4e", 0.011, 0.2498, 0.1758], ["V", "4e", 0.2766, 0.2272, 0.4288], ["Te", "4e", 0.205, 0.6723, 0.0675], ["Te", "4e", 0.3339, 0.7373, 0.7796], ["O", "4e", 0.0332, 0.0798, 0.5796], ["O", "4e", 0.0989, 0.0449, 0.9008], ["O", "4e", 0.0991, 0.5689, 0.2501], ["O", "4e", 0.2226, 0.5675, 0.8624], ["O", "4e", 0.2342, 0.0769, 0.2148], ["O", "4e", 0.3335, 0.1094, 0.5336], ["O", "4e", 0.3738, 0.6116, 0.1795], ["O", "4e", 0.4522, 0.1234, 0.9196]], "relaxed_in": "r²SCAN+rVV10", "starting_structure": "a measured one from the Crystallography Open Database"}, "notes_on_the_results": {"notes": ["U: V 6.65 eV. V: V–O 1.61 eV at 1.62 Å and 1.55 eV at 1.81 Å, with 1.56 to 1.66 eV at lengths between.", "Raising the d levels of one V atom drives electrons out of its shell at 0.463 per eV with the potential held, and at 0.122 once the other electrons have responded. U is roughly the difference of those two rates' reciprocals.", "Occupations of the natural d orbitals, out of 1: V, 3.10 electrons, 0.38, 0.33, 0.31, 0.27, 0.25 of each spin.", "Band gap: U and V give 3.42 eV, the same U alone gives 2.99 eV, and plain PBEsol gives 2.63 eV.", "Within 0.3 eV of the k-mesh's band edges, the valence band is 78% O p and 9% Te p, and the conduction band 37% Te p, 36% V d and 15% O p. Here d is counted on the 2+ ions' orbitals."]}, "run_times": {"this_calculation": ["PBEsol+U+V self-consistent Hubbard parameters by DFPT with ground states and bands (48 atoms, 4 k-points, 4-point q-mesh): 14 min on 60 vCPUs (AMD EPYC)."]}}